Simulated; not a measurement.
{"formula": "Ni7Sn8", "space_group": "P2/m", "property": "Bader charges", "method": {"name": "r²SCAN, with Bader's analysis of the density", "program": "our DFT code", "known_error": "In our tests on over 100 crystals, our DFT code's and VASP's mean charges of an element differed by 0.01 e in the median, and by about 0.3 e at most, in perchlorates, where our DFT code's match a calculation with all the electrons."}, "notes": ["Sites are numbered by element in the order of the structure's list, and are given only where an element's atoms differ by 0.05 e or more.", "A Bader charge is not an oxidation state: in a salt it's usually smaller, and in an alloy it also counts how the atoms share the space.", "Our own script averages the atoms' charges, and gives any maximum of the density on a bond between two like atoms of a non-metal or metalloid to those atoms.", "Electrons between the atoms, as in an electride, count as an atom's unless the density has a maximum there.", "The values leave out spin–orbit coupling.", "The remaining notes are on the crystal's structure and ground state.", "r²SCAN puts grey tin, the reference for Sn, about 0.1 eV per atom too far below white tin, the metal (against the real difference in Mehl et al., arXiv:2010.07168). So a metal's formation energy can be about 0.1 eV too high for each Sn atom, as our fit to measured intermetallics also finds, with a wide scatter. That changes its energy above the hull only where elemental Sn is a competing phase."], "structure": {"cell": {"a": 5.179, "b": 4.065, "c": 12.348, "beta": 100.68}, "sites": [["Ni", "1a", 0, 0, 0], ["Ni", "1d", 0.5, 0, 0], ["Ni", "1f", 0, 0.5, 0.5], ["Ni", "2m", 0.3728, 0, 0.2193], ["Ni", "2n", 0.1246, 0.5, 0.2931], ["Sn", "2m", 0.1471, 0, 0.8161], ["Sn", "2m", 0.2388, 0, 0.4301], ["Sn", "2n", 0.2768, 0.5, 0.0809], ["Sn", "2n", 0.3609, 0.5, 0.6687]], "relaxed_in": "r²SCAN", "starting_structure": "a calculated one from the Materials Project"}, "values": {"mean_charges_e": {"Ni": -0.38, "Sn": 0.33}, "charges_of_unlike_sites_e": {"Ni1": -0.43, "Ni2": -0.31, "Ni3": -0.43, "Ni4": -0.35, "Ni5": -0.41, "Sn1": 0.3, "Sn2": 0.3, "Sn3": 0.4, "Sn4": 0.33}, "mean_basin_volumes_Å3": {"Ni": 13.5, "Sn": 20.1}}, "ground_state": {"method": "r²SCAN", "program": "our DFT code", "energy_above_hull_meV_per_atom": 15, "magnetic_order": "none"}, "run_times": {"this_property": ["Our DFT code, r²SCAN single point with Bader charges (15 atoms, 360 k-points): 53 s on 16 vCPUs (Intel Xeon)."]}}